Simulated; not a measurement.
{"formula": "MgAu5Zn", "space_group": "P4/mmm", "property": "optical response and colour of a metal", "method": {"name": "r²SCAN", "program": "dft", "known_error": "In our tests on 21 metals, its reflectance near 633 nm missed the measured one by 4 percentage points in the median, but by 19 to 28 in copper, TiN and AuAl₂, and in an earlier test by 38 in VN."}, "notes": ["The spectrum is that of independent particles, without local fields or spin–orbit coupling. The free electrons' damping isn't calculated, but taken as 0.1 eV. The transitions between bands are smeared by 0.1 eV, and their lifetimes, which would smooth peaks and dips, are left out.", "A reflectance is a flat surface's at normal incidence, and the colour is that of its mirror reflection in daylight. They and ε are means over polarisations. The film is free-standing and has that mean ε, and the sunlight is AM1.5G. The sphere is far smaller than the wavelength, and a value for a range is a mean over photon energy.", "r²SCAN puts the filled d bands of Au too high, so any transitions from them begin too low, in a true metal by some tenths of an eV.", "The lowest plasmon is taken as the first energy at which ε₁ rises through zero with an ε₂ under 2, or under 5 if that zero is sharp."], "values": {"unscreened_plasma_energy_of_free_electrons_eV": 7.66, "least_unscreened_plasma_energy_over_polarisations_eV": 7.08, "polarisation_of_plasmon_and_onset": "across c", "lowest_plasmon_eV": null, "interband_onset_eV": null, "reflectance_percent": {"450 nm": 59, "550 nm": 82, "633 nm": 87, "650 nm": 87}, "permittivity_at_633_nm": {"ε1": -20, "ε2": 7.2}, "interband_ε2": {"0.5 eV": 101, "0.75 eV": 51, "1 eV": 30, "1.25 eV": 21, "1.5 eV": 15, "2 eV": 6.0, "3 eV": 6.7, "5 eV": 4.1}, "plasmonic_quality_−ε1/ε2_at_633_nm": 2.8, "colour_CIELAB": {"L*": 92, "a*": -2, "b*": 15, "C*": 15}, "sunlight_absorbed_by_an_opaque_piece_percent": 17, "daylight_through_a_10_nm_film_percent": 40, "width_of_hyperbolic_range_eV": 0.0, "absorption_of_a_small_sphere_in_water_um2_per_um3": {"400 to 700 nm": 24, "700 to 1350 nm": 1.6}, "mean_interband_ε2_from_800_to_2500_nm": 39}, "structure": {"cell": {"a": 4.163, "c": 7.143}, "sites": [["Mg", "1a", 0, 0, 0], ["Au", "1c", 0.5, 0.5, 0], ["Au", "4i", 0, 0.5, 0.2804], ["Zn", "1d", 0.5, 0.5, 0.5]], "relaxed_in": "r²SCAN", "starting_structure": "a calculated one from the Alexandria database"}, "ground_state": {"method": "r²SCAN", "program": "dft", "energy_above_hull_meV_per_atom": 27, "magnetic_order": "none"}, "notes_on_the_results": {"notes": ["The free electrons' plasma energy is 7.66 eV (7.9 across c and 7.1 along c). The plasmon is given for light polarised across c, where the crystal conducts best. That polarisation's ε₁ first rises through zero at 6.20 eV, but with an ε₂ of 3.5 that is too damped to count as a plasmon. With such a loss a zero counts only if its width is under a fifth of its energy, and this one's width is more than that energy. That polarisation has no plasmon up to 23 eV.", "Up to 8 eV, the mean ε₂ of the transitions between bands has a local peak of 6.7 at 3.0 eV. For light polarised across c, the ε₂ of the transitions between bands is already over 1 at 0.3 eV, the lowest energy that is looked at, so no onset is given.", "At 633 nm, depending on the polarisation, it reflects 89% across c and 83% along c, a contrast of 6 points.", "The absorption of a small sphere of it in water has no strong, clear peak between 0.5 and 5 eV, but rises to 99 μm² per μm³ by 5 eV. The sphere's plasmon needs ε₁ near −3.5 and a small ε₂.", "From 6.21 eV to 6.65 eV, ε₁ is negative for one polarisation and positive for another, and that is the widest of several such stretches. But to count as hyperbolic it has to be larger in size than ε₂ in both, and no such range is 0.05 eV wide. Within that stretch it comes nearest at 6.48 eV, where ε is 0.13 + 3.6i across c and −0.61 + 3.4i along c."]}, "run_times": {"this_property": ["r²SCAN single point with independent-particle optics (7 atoms, 486 k-points, 99 bands, k·p interpolation between the k-points): 55 s on 4 vCPUs (AMD EPYC)."]}}